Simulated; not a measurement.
{"formula": "ScMgPt2", "space_group": "P4/mmm", "property": "electric field gradients and quadrupole couplings", "method": {"name": "r²SCAN", "program": "dft", "known_error": "These runs use's own PAW data, which differ from the ground state's."}, "notes": ["The gradients are for atoms at rest. Vzz is the tensor's principal value of largest size. A coupling is the size of eQVzz/h, for the isotope's tabulated quadrupole moment Q (Stone, IAEA, INDC(NDS)-0833, 2021).", "Spin–orbit coupling is left out, which can move the gradients at and beside Pt. In our tests it moved some heavy elements' by next to nothing, and Bi's in Bi₂Se₃ by over half.", "We haven't compared a gradient at Pt with measurement, so the known error doesn't cover it."], "caution": "Some of these results are doubtful; see the notes after them.", "values": {"sites": {"Sc": {"Vzz_1e21_V_per_m2": 1.63, "asymmetry": 0.0, "isotope": "45Sc", "quadrupole_coupling_size_MHz": 8.67, "highest_NQR_line_MHz": 1.86}, "Mg": {"Vzz_1e21_V_per_m2": 0.49, "asymmetry": 0.0, "isotope": "25Mg", "quadrupole_coupling_size_MHz": 2.33, "highest_NQR_line_MHz": 0.7}, "Pt": {"Vzz_1e21_V_per_m2": -14.0, "asymmetry": 0.0, "Vzz_axis": "along c (towards a neighbouring Pt)"}}}, "structure": {"cell": {"a": 3.338, "c": 5.963}, "sites": [["Sc", "1a", 0, 0, 0], ["Mg", "1b", 0, 0, 0.5], ["Pt", "2h", 0.5, 0.5, 0.2544]], "relaxed_in": "r²SCAN", "starting_structure": "a calculated one from the Open Quantum Materials Database"}, "ground_state": {"method": "r²SCAN", "program": "dft", "energy_above_hull_meV_per_atom": 0, "magnetic_order": "none"}, "notes_on_the_results": {"notes": ["By Löwdin's projections in the DFT code, Pt's d orbitals hold 9.19 electrons, and dxy + dx²−y² − (dxz + dyz)/2 − dz² is +0.09, with z along the axis of Vzz. These counts move charge from anions to cations, so they compare only between sites with like neighbours, and to about 0.03 electron. A positive imbalance makes Vzz more positive, but uneven p orbitals, which aren't counted, often outweigh it.", "The gradient at Pt is what is left of large parts that cancel.", "At Sc and Mg, a coarser mesh of k-points may change the gradient by up to a quarter, or by 0.04 × 10²¹ V/m² where it is small."]}, "run_times": {"this_property": ["r²SCAN single point with electric field gradients (4 atoms, 14,976 k-points): 81 s on 4 vCPUs (Intel Xeon).", "r²SCAN single point with electric field gradients on a coarser k-mesh as a check (4 atoms, 5,780 k-points): 52 s on 4 vCPUs (Intel Xeon).", "r²SCAN single point (4 atoms, 3,150 k-points): 19 s on 4 vCPUs (AMD EPYC).", "Together these used 10 vCPU-minutes."]}}